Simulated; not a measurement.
{"formula": "SrCu3O4", "space_group": "Pm-3n", "property": "refractive index and optical absorption", "method": {"name": "r²SCAN by independent particles, moved to HSE06's gap, without excitons, local fields, phonons or spin–orbit coupling", "program": "dft", "known_error": "We have no test on magnets, and in our tests on 54 other crystals with direct gaps over 1.2 eV, it missed the refractive index measured below the gap by 3% on average."}, "notes": ["The onsets share the error of HSE06's gap. In our tests on nine magnetic oxides of copper, HSE06's gap was always wider than the measured one, by 1.4 eV on average.", "The remaining notes are on the crystal's structure and ground state.", "r²SCAN can choose the wrong magnetic order, or give one to a crystal that really has none."], "caution": "Some of these results are doubtful; see the notes after them.", "values": {"refractive_index_at_long_wavelengths": 2.65, "electronic_permittivity": 7.03, "refractive_index_at_589_nm": 3.03, "abbe_number": null, "onset_of_direct_absorption_at_1_per_μm_eV": 2.66, "onset_above_band_gap_eV": 0.37, "onset_of_direct_absorption_at_10_per_μm_eV": 2.74, "direct_absorption_at_589_nm_per_μm": 0, "efficiency_of_an_ideal_solar_cell_0.5_μm_thick_by_direct_absorption_percent": 7.9}, "structure": {"cell": {"a": 5.669}, "sites": [["Sr", "2a", 0, 0, 0], ["Cu", "6c", 0.25, 0, 0.5], ["O", "8e", 0.25, 0.25, 0.25]], "relaxed_in": "r²SCAN", "starting_structure": "a calculated one from the Alexandria database"}, "ground_state": {"method": "r²SCAN", "program": "dft", "energy_above_hull_meV_per_atom": 69, "magnetic_order": "antiferromagnetic"}, "notes_on_the_results": {"notes": ["Every transition is moved up by 2.12 eV, which makes the least direct gap 2.66 eV, as in HSE06. The band gap in HSE06 is 2.29 eV, and without phonons nothing is absorbed between the two.", "The transition across r²SCAN's least direct gap is weak: its Kane energy 2|p|²/m is 0.04 eV, as a mean over polarisations. The first transition at that point whose mean Kane energy is 1 eV or more lies 0.94 eV higher. But absorption is strong just above that gap, so the transition across the least direct gap doesn't describe the edge.", "The polarisations' onsets lie close together: their spread, from where one reaches 1 per μm to where all do, is 0.04 eV.", "Up to 10 eV, the mean ε₂, smoothed by 0.1 eV, has peaks of 11 at 3.6 eV, 4.8 at 5.1 eV and 4.8 at 7.1 eV.", "The mean index rises by 0.5633 from 656 to 486 nm, for an Abbe number of 3.6, which doesn't count, since the crystal absorbs at or near those wavelengths.", "Sunlight (AM1.5G) offers 9.1 mA/cm² above the band gap of 2.29 eV, of which a film 500 nm thick on a mirror, with no reflection at its front, absorbs 4.4 by direct transitions. With only the radiative loss of a perfect absorber with that gap, a film's efficiency would be 7.9%. With so indirect a gap a real film also absorbs with a phonon's help, as silicon does, and could be far more efficient. That is as uncertain as the absorption near the edge.", "The shift exceeds the gap that it corrects, so the strength of the absorption near the edge is uncertain. Where that absorption is strong, the index is uncertain too, even at long wavelengths. In a magnet one shift for all transitions is crude, and those within an ion's own shell, which colour many such crystals, are missing. Its magnetic order, with its orbitals, has less symmetry than the given structure, and so adds to any difference between polarisations. Domains, or warmth, would average that part out.", "The order of its spins splits polarisations that the given structure makes alike, so the spread of the onsets is unsure, and the birefringence may owe something to that order.", "The remaining notes are on the crystal's structure and ground state.", "Another structure of this formula, one built by analogy in space group Cmmm, lies 42 meV per atom below the crystal.", "In its magnetic order, a distortion strains the crystal by up to 0.3% and shifts atoms by up to 0.02 Å, which is averaged out in the structure that is given.", "Without a U, the gap in r²SCAN of a compound with moments on an open d shell can be several times too narrow."]}, "run_times": {"this_property": ["HSE06 single point with band energies (32 atoms, 36 k-points, bands at 6 k-points, spin-polarised): 37 s on 32 vCPUs (AMD EPYC).", "r²SCAN single point with independent-particle optics (32 atoms, 128 k-points, 286 bands, k·p interpolation between the k-points, spin-polarised): 2.0 min on 16 vCPUs (AMD EPYC).", "r²SCAN single point with independent-particle optics (32 atoms, 128 k-points, 1 k-point for the optics, 60 empty bands, spin-polarised): 48 s on 16 vCPUs (AMD EPYC).", "Together these used 65 vCPU-minutes."]}}